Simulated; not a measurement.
{"formula": "BaPbSn2Se4", "space_group": "P2/m", "property": "electric field gradients and quadrupole couplings", "method": {"name": "r²SCAN+rVV10", "program": "dft", "known_error": "In our tests on 74 crystals, 83 quadrupole couplings of various elements lay typically 10% from the measured ones, and within 25% four times in five, though small ones can be far off."}, "notes": ["The gradients are for atoms at rest. Vzz is the tensor's principal value of largest size. A coupling is the size of eQVzz/h, for the isotope's tabulated quadrupole moment Q (Stone, IAEA, INDC(NDS)-0833, 2021). A site's number counts its element's sites in the structure's order.", "Spin–orbit coupling is left out, which can move the gradients at and beside Pb and Sn. In our tests it moved some heavy elements' by next to nothing, and Bi's in Bi₂Se₃ by over half.", "We haven't compared a gradient at Pb with measurement, so the known error doesn't cover it.", "The remaining notes are on the crystal's structure and ground state.", "The ground state's two gaps alone don't show whether spin–orbit coupling has inverted the bands.", "Without spin–orbit coupling, the gap in r²SCAN+rVV10 of a compound of Pb, Bi or Po can be far wider than the real one, as it is in PbTe and Bi₂Te₃.", "With spin–orbit coupling a gap in r²SCAN+rVV10 is usually too narrow, unless the bands are inverted, so it needn't be nearer the real one than the gap without."], "values": {"sites": {"Ba": {"Vzz_1e21_V_per_m2": -2.12, "asymmetry": 0.56, "Vzz_axis": "at 48° to its shortest bond (to Se)", "isotope": "137Ba", "quadrupole_coupling_size_MHz": 12.1, "highest_NQR_line_MHz": 6.36}, "Pb": {"Vzz_1e21_V_per_m2": -1.82, "asymmetry": 0.25}, "Sn1": {"Vzz_1e21_V_per_m2": -0.95, "asymmetry": 0.71}, "Sn2": {"Vzz_1e21_V_per_m2": 0.48, "asymmetry": 0.74}, "Se1": {"Vzz_1e21_V_per_m2": -10.3, "asymmetry": 0.01}, "Se2": {"Vzz_1e21_V_per_m2": 10.1, "asymmetry": 0.08}}}, "structure": {"cell": {"a": 7.572, "b": 4.376, "c": 7.612, "beta": 109.3}, "sites": [["Ba", "1a", 0, 0, 0], ["Pb", "1e", 0.5, 0.5, 0], ["Sn", "1f", 0, 0.5, 0.5], ["Sn", "1g", 0.5, 0, 0.5], ["Se", "2m", 0.2519, 0, 0.7378], ["Se", "2n", 0.2611, 0.5, 0.267]], "relaxed_in": "r²SCAN+rVV10", "starting_structure": "a calculated one from the Alexandria database"}, "ground_state": {"method": "r²SCAN+rVV10", "program": "dft", "energy_above_hull_meV_per_atom": 80, "magnetic_order": "none"}, "run_times": {"this_property": ["r²SCAN+rVV10 single point with electric field gradients (8 atoms, 144 k-points): 35 s on 4 vCPUs (Intel Xeon)."]}}